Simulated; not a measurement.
{"formula": "Ti2Pt2SnSi", "space_group": "Pm", "property": "point defect", "of": {"defect": "Ge on Si's site", "site": ["Si", "1b", 0.619, 0.5, 0.3671]}, "method": {"name": "r²SCAN supercell at one k-point, searched from several starting structures in PBEsol, corrected for its size, and set against HSE06's band edges", "program": "VASP 6.6.1, with our DFT code for the band edges and the permittivity, and pydefect 0.10.1 for the correction"}, "notes": ["An electron that might trap itself beside it wasn't sought. Only the nearest neighbours are listed, so longer bonds may be left out.", "The remaining notes are on the crystal's structure and ground state.", "In an intermetallic compound, boride, carbide or silicide of a transition metal, the gap in r²SCAN can be too wide as well as too narrow.", "With spin–orbit coupling a gap in r²SCAN is usually too narrow, so it needn't be nearer the real one than the gap without."], "caution": "Some of these results are doubtful; see the notes after them.", "structure": {"cell": {"a": 10.441, "b": 4.257, "c": 10.469, "beta": 109.44}, "sites": [["Ti", "1a", 0, 0, 0], ["Ti", "1a", 0.2426, 0, 0.7536], ["Ti", "1a", 0.4903, 0, 0.4848], ["Ti", "1a", 0.751, 0, 0.2467], ["Ti", "1b", 0.1201, 0.5, 0.3632], ["Ti", "1b", 0.3687, 0.5, 0.1199], ["Ti", "1b", 0.627, 0.5, 0.8765], ["Ti", "1b", 0.8658, 0.5, 0.6202], ["Pt", "1a", 0.239, 0, 0.9987], ["Pt", "1a", 0.4962, 0, 0.7466], ["Pt", "1a", 0.7326, 0, 0.4838], ["Pt", "1a", 0.9999, 0, 0.2391], ["Pt", "1b", 0.1178, 0.5, 0.6361], ["Pt", "1b", 0.3673, 0.5, 0.357], ["Pt", "1b", 0.635, 0.5, 0.1321], ["Pt", "1b", 0.882, 0.5, 0.8826], ["Sn", "1a", 0.4977, 0, -0.0001], ["Sn", "1a", 0.7478, 0, 0.7452], ["Sn", "1a", 0.9951, 0, 0.4955], ["Sn", "1b", 0.3669, 0.5, 0.6165], ["Si", "1a", 0.2455, 0, 0.243], ["Si", "1b", 0.1203, 0.5, 0.8757], ["Si", "1b", 0.619, 0.5, 0.3671], ["Si", "1b", 0.875, 0.5, 0.1223]], "relaxed_in": "r²SCAN", "starting_structure": "a calculated one from the Open Quantum Materials Database"}, "values": {"host_band_gap_eV": 1.43, "stable_charges": [0], "transition_levels": [], "formation_energy_with_fermi_level_at_valence_band_top_eV": {"0": -0.12}, "formation_energy_with_fermi_level_in_mid_gap_eV": -0.12, "growth_for_these_energies": {"favours_the_defect": "most", "chemical_potentials_from_elements_at_0_K_eV": {"Ge": -0.12, "Si": -0.4}, "in_equilibrium_with": ["the phases into which the crystal would decompose, in its place", "solid TiPtSi from the Materials Project", "solid TiPtGe from the Materials Project"]}}, "ground_state": {"method": "r²SCAN", "program": "our DFT code", "energy_above_hull_meV_per_atom": 27, "magnetic_order": "none"}, "notes_on_the_results": {"notes": ["Its formation energy is below zero at every Fermi level, so either the crystal takes up this defect in bulk, or a competing phase that would limit it isn't listed.", "Charges from +2 to −2 were calculated, in a supercell of 72 atoms whose images lie 10.4 Å apart. There, at one mean-value k-point, away from Γ, VASP relaxed 17 defect structures with PBEsol, and then, with r²SCAN, the best at each charge that the defect held. A relaxation stops, often at its first step in the second functional, once it is predicted to gain under 4 meV more in the first or 8 meV in the second, and that gain is counted. One that runs out of steps may have up to 50 meV left. The size correction (after Kumagai and Oba) uses a static permittivity of 23. Of three sites it is on the one that is lowest at a charge of 0, by 0.01 and 0.02 eV in PBEsol. Its other charges were started only there, and on another site its levels may differ. Of the four sites that Si has, only three were calculated.", "Aligned by the mean electrostatic potential, HSE06's valence-band top lies 0.21 eV below r²SCAN's, and its conduction-band bottom 0.22 eV above r²SCAN's, whose gap is 1.00 eV with the supercell's settings. These values leave out spin–orbit coupling, which narrows the ground state's gap by 0.12 eV. Unless it is said below, a deep level stays put while those edges move, so its depth changes by that edge's shift.", "The defect is neutral at every Fermi level, with no level in the gap.", "At a charge of 0, it has 4 Pt at 2.58 to 2.64 Å and 6 Ti at 3.00 to 3.04 Å, where Si had 4 Pt at 2.52 to 2.59 Å and 6 Ti at 2.99 to 3.03 Å.", "These energies put the crystal 27 meV per atom above its competing phases of other formulas, which is within the functional's error, so it is taken as level with them, which narrows the chemical potentials' range or fixes them.", "The remaining notes are on the crystal's structure and ground state.", "The ground state's band edges weren't searched for again with spin–orbit coupling, so its gap with that may be too wide."], "on_the_method": {"known_error": "This sort of defect wasn't checked systematically, but donors' levels deeper than 0.1 eV were 0.4 eV from measured ones on average, and anion vacancies' 0.6 eV; formation energies were 0.5 eV off for Schottky and Frenkel pairs, nearly all in halides, and a like calculation of neutral oxygen vacancies was 0.8 eV off."}}, "run_times": {"this_property": ["Our DFT code, r²SCAN single point (24 atoms, 24 k-points): 27 s on 4 vCPUs (AMD EPYC).", "Our DFT code, HSE06 single point with band energies (24 atoms, 48 k-points, bands at 1 k-point): 5.6 min on 32 vCPUs (Intel Xeon).", "Our DFT code, r²SCAN single point with band energies (24 atoms, 48 k-points, bands at 4 k-points): 14 s on 16 vCPUs (AMD EPYC).", "Our DFT code, r²SCAN DFPT Γ-point phonons, permittivity and Born charges with their ground state (24 atoms, 60 k-points, further k-points of its own for the field's response): 6.5 min on 16 vCPUs (AMD EPYC).", "pydefect, finite-size charge corrections, 12 runs: 2 to 3 s each on 4 vCPUs (AMD EPYC), summing to 28 s.", "Its runs, timed or not, include those on the perfect crystal, and any on an element, but not those behind its hull of competing phases."]}}